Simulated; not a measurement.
{"formula": "Ca(N3)2", "space_group": "Fddd", "property": "Raman spectrum", "method": {"name": "harmonic modes at Γ, from force constants, Born charges and Raman tensors by perturbation theory in r²SCAN, with Placzek's formula for a powder's areas at 532 nm and 300 K, off resonance", "program": "The DFT code, with our own scripts for the modes, their symmetries and their areas", "known_error": "In our tests on 40 insulators, half of 110 measured Raman lines were met within 1.4%, and nine in ten within 7%; the line of largest area was the one that is measured strongest in 8 of 10 crystals (whose spectra we took from memory), and no efficiency was set against a measured one."}, "notes": ["Strongest means of largest area. Widths aren't calculated, and a narrow line may stand taller.", "Only a few kinds of bond are examined in naming a mode's motion, so it may also stretch others.", "The remaining notes are on the crystal's structure and ground state.", "r²SCAN makes azides too stable beside N₂. So an azide can seem stable though the real one would release energy by giving off N₂.", "The gap in r²SCAN is typically 20 to 30% too narrow, by our tests."], "caution": "The crystal's structure or ground state is in some doubt; see the notes after the results.", "structure": {"origin_choice": 2, "cell": {"a": 5.909, "b": 11.049, "c": 11.28}, "sites": [["Ca", "8a", 0.125, 0.125, 0.125], ["N", "16g", 0.125, 0.125, 0.4994], ["N", "32h", 0.0261, 0.3065, 0.9986]], "relaxed_in": "r²SCAN", "starting_structure": "a calculated one from the Materials Project"}, "values": {"lines_allowed_by_symmetry": 21, "strongest_line_cm-1": 166, "strongest_line_percent_of_area": 42, "strongest_line_efficiency_1e-9_per_cm_per_sr": 500, "total_efficiency_1e-9_per_cm_per_sr": 1200, "lines": [{"frequency_cm-1": 68, "symmetry": "B1g", "area_percent_of_strongest": "<1", "kinetic_energy_and_motion": "N 100%; shifts N₃ groups"}, {"frequency_cm-1": 163, "symmetry": "B3g", "area_percent_of_strongest": 3, "kinetic_energy_and_motion": "Ca 68%, N 32%"}, {"frequency_cm-1": 163, "symmetry": "B2g", "area_percent_of_strongest": 2, "kinetic_energy_and_motion": "Ca 62%, N 38%"}, {"frequency_cm-1": 166, "symmetry": "Ag", "area_percent_of_strongest": 100, "kinetic_energy_and_motion": "N 100%; turns N₃ groups"}, {"frequency_cm-1": 170, "symmetry": "B1g", "area_percent_of_strongest": 3, "kinetic_energy_and_motion": "N 97%; turns N₃ groups"}, {"frequency_cm-1": 178, "symmetry": "B2g", "area_percent_of_strongest": 37, "kinetic_energy_and_motion": "N 84%, Ca 16%"}, {"frequency_cm-1": 193, "symmetry": "B3g", "area_percent_of_strongest": 10, "kinetic_energy_and_motion": "N 79%, Ca 21%; turns N₃ groups"}, {"frequency_cm-1": 215, "symmetry": "Ag", "area_percent_of_strongest": 12, "kinetic_energy_and_motion": "N 100%; shifts N₃ groups"}, {"frequency_cm-1": 216, "symmetry": "B1g", "area_percent_of_strongest": 1, "kinetic_energy_and_motion": "Ca 97%"}, {"frequency_cm-1": 216, "symmetry": "B3g", "area_percent_of_strongest": "<1", "kinetic_energy_and_motion": "N 95%; shifts N₃ groups"}, {"frequency_cm-1": 232, "symmetry": "B2g", "area_percent_of_strongest": 4, "kinetic_energy_and_motion": "N 98%; shifts N₃ groups"}, {"frequency_cm-1": 260, "symmetry": "B2g", "area_percent_of_strongest": 18, "kinetic_energy_and_motion": "N 81%, Ca 19%"}, {"frequency_cm-1": 263, "symmetry": "B3g", "area_percent_of_strongest": 12, "kinetic_energy_and_motion": "N 94%; shifts N₃ groups"}, {"frequency_cm-1": 653, "symmetry": "B1g", "area_percent_of_strongest": "<1", "kinetic_energy_and_motion": "N 100%; bends N₃ groups"}, {"frequency_cm-1": 669, "symmetry": "Ag", "area_percent_of_strongest": 1, "kinetic_energy_and_motion": "N 100%; bends N₃ groups"}, {"frequency_cm-1": 673, "symmetry": "B3g", "area_percent_of_strongest": "<1", "kinetic_energy_and_motion": "N 100%; bends N₃ groups"}, {"frequency_cm-1": 674, "symmetry": "B2g", "area_percent_of_strongest": "<1", "kinetic_energy_and_motion": "N 100%; bends N₃ groups"}, {"frequency_cm-1": 1412, "symmetry": "B1g", "area_percent_of_strongest": 7, "kinetic_energy_and_motion": "N 100%; stretches N–N symmetrically"}, {"frequency_cm-1": 1412, "symmetry": "Ag", "area_percent_of_strongest": 28, "kinetic_energy_and_motion": "N 100%; stretches N–N symmetrically"}, {"frequency_cm-1": 2110, "symmetry": "B3g", "area_percent_of_strongest": 1, "kinetic_energy_and_motion": "N 100%; stretches N–N antisymmetrically"}, {"frequency_cm-1": 2166, "symmetry": "B2g", "area_percent_of_strongest": "<1", "kinetic_energy_and_motion": "N 100%; stretches N–N antisymmetrically"}], "optical_modes_by_where_symmetry_allows_them": {"Raman": "4Ag + 5B1g + 6B2g + 6B3g", "infrared": "4B1u + 5B2u + 5B3u", "neither Raman nor infrared": "4Au"}, "mean_electronic_permittivity": 3.01}, "ground_state": {"method": "r²SCAN", "program": "dft", "energy_above_hull_meV_per_atom": 86, "magnetic_order": "none"}, "notes_on_the_results": {"notes": ["In the vibration at 166 cm⁻¹, with the largest move of an atom taken as 0.1 Å, the first-order changes of length include −0.03 to +0.06 Å for Ca–N (2.53 to 2.60 Å long, and changing most at 2.60).", "For the three strongest lines, the sites with at least 15% of the kinetic energy are: N2 (98%) in the Ag line at 166 cm⁻¹; N2 (71%) and Ca (16%) in the B2g line at 178 cm⁻¹; N2 (100%) in the Ag line at 1412 cm⁻¹. An element's sites are numbered in the structure's order.", "A separate calculation of its harmonic spectrum, by frozen waves, found no imaginary mode at its own wavevectors.", "The remaining notes are on the crystal's structure and ground state.", "Learned potentials relaxed some other structures of this formula and put them higher, and DFT didn't calculate them, so one may still be lower."]}, "run_times": {"this_property": ["r²SCAN DFPT Γ-point phonons, permittivity and Born charges with their ground state (14 atoms, 45 k-points, further k-points of its own for the field's response): 15 s on 16 vCPUs (AMD EPYC).", "r²SCAN DFPT Raman tensors and χ⁽²⁾ with their ground state (14 atoms, 3×3×3 k-mesh, 4×4×4 k-mesh for the density and further k-points of its own for the field's response): 34 s on 16 vCPUs (AMD EPYC).", "Together these used 13 vCPU-minutes."]}}